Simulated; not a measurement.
{"formula": "BaLa2S4", "space_group": "I-42d", "property": "refractive index and optical absorption", "method": {"name": "r²SCAN+rVV10 by independent particles, moved to HSE06's gap, without excitons, local fields, phonons or spin–orbit coupling", "program": "dft", "known_error": "In our tests on 54 crystals with direct gaps over 1.2 eV, it missed the refractive index measured below the gap by 3% on average, while Abbe numbers were about a quarter too high, and absorption near the edge was often only half the measured."}, "notes": ["r²SCAN+rVV10 misplaces the f levels of La, so the transitions from or to them are unreliable.", "The onsets share the error of HSE06's gap. In our tests on 150 semiconductors to which it gave 1 to 4 eV, HSE06 missed the measured gap by 0.3 eV on average, and was up to about 1 eV too narrow in ionic ones.", "The remaining notes are on the crystal's structure and ground state.", "The gap in r²SCAN+rVV10 is typically 20 to 30% too narrow, by our tests."], "structure": {"cell": {"a": 8.939, "c": 8.878}, "sites": [["Ba", "4a", 0, 0, 0], ["La", "8d", 0.3734, 0.25, 0.125], ["S", "16e", 0.0774, 0.1692, 0.3119]], "relaxed_in": "r²SCAN+rVV10", "starting_structure": "a calculated one from the Materials Project"}, "values": {"refractive_index_at_long_wavelengths": 2.52, "electronic_permittivity": 6.37, "refractive_index_at_589_nm": 2.68, "refractive_index_at_589_nm_by_polarisation": {"across c": 2.69, "along c": 2.67}, "birefringence_at_long_wavelengths": 0.005, "birefringence_at_589_nm": 0.012, "abbe_number": 12, "onset_of_direct_absorption_at_1_per_μm_eV": 3.27, "onset_above_band_gap_eV": 0.26, "onset_of_direct_absorption_at_10_per_μm_eV": 3.56, "direct_absorption_at_589_nm_per_μm": 0, "efficiency_of_an_ideal_solar_cell_0.5_μm_thick_by_direct_absorption_percent": 2.5}, "ground_state": {"method": "r²SCAN+rVV10", "program": "dft", "energy_above_hull_meV_per_atom": 0, "magnetic_order": "none"}, "notes_on_the_results": {"notes": ["Every transition is moved up by 0.56 eV, which makes the least direct gap 3.05 eV, as in HSE06. The band gap in HSE06 is 3.01 eV, and without phonons nothing is absorbed between the two.", "The transition across r²SCAN+rVV10's least direct gap, at Γ, is weak: its Kane energy 2|p|²/m is 0.18 eV, as a mean over polarisations (0.27 across c and 0.00 along c). That is summed over the 2 transitions within about 0.03 eV of the lowest. The first transition at that point whose mean Kane energy is 1 eV or more lies 0.53 eV higher.", "The polarisations' onsets lie close together: their spread, from where one reaches 1 per μm to where all do, is 0.01 eV.", "Up to 10 eV, the mean ε₂, smoothed by 0.1 eV, has peaks of 9.7 at 4.9 eV and 9.1 at 6.2 eV.", "Sunlight (AM1.5G) offers 1.8 mA/cm² above the band gap of 3.01 eV, of which a film 500 nm thick on a mirror, with no reflection at its front, absorbs 1.0. With only the radiative loss of a perfect absorber with that gap, a film's efficiency would be 2.5%."]}, "run_times": {"this_property": ["HSE06 single point with band energies (14 atoms, 3×3×3 k-mesh, bands at 3 k-points): 30 s on 16 vCPUs (Intel Xeon).", "r²SCAN+rVV10 single point with independent-particle optics, 2 runs (14 atoms, 4×4×4 k-mesh): 54 s (1 k-point for the optics, 83 empty bands) and 6.8 min (123 empty bands, k·p interpolation between the k-points) on 4 vCPUs (AMD EPYC).", "Together these used 39 vCPU-minutes."]}}